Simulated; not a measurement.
{"property": "XPS core-level shifts at a defect", "host": "orthorhombic Si₂N₂O", "formula": "Si2N2O", "space_group": "Cmc2_1", "defect": "F on a site of O next to O on a site of N", "symbol": "F_O–O_N(0)", "charge": 0, "series": ["Core-level shifts of F in orthorhombic Si₂N₂O", "Core-level shifts of the host's atoms around a guest on a site of O next to O on a site of N in orthorhombic Si₂N₂O"], "method": "Every value is calculated by DFT, and not measured, in the plane-wave PAW program VASP 6.6.1. The cell has 160 sites, on a lattice from r²SCAN in our DFT code, with one mean-value k-point, a cutoff of 410 eV and the PAW files F, N, O and Si_GW. The start is the lowest state of this charge in an earlier search of many sites, shapes and spins, in r²SCAN and HSE06. Its relaxation is in the meta-GGA r²SCAN, as a closed shell. That state's bonds, charges and core levels are used to choose at most three atoms, within 5.5 Å of the defect. On that structure, r²SCAN, the screened hybrid HSE06 and the GGA PBEsol give each one's binding energy as the difference of two total energies (ΔSCF), without and with a whole core hole. Its electron leaves the cell, the valence electrons relax, and the atoms and the other core electrons are held. The hole has no spin, and there is no spin–orbit coupling. Such an energy holds a constant of the PAW file, so only its shift is given, from a reference in the same supercell. Our own code aligns each cell with the perfect one by its far atoms' core levels, and takes out the potential of a charged defect's images, as Kumagai and Oba's point charges (Phys. Rev. B 89, 195205) in the crystal's calculated static permittivity. Bader charges are from critic2, with the smooth valence density summed in the whole density's basins, so they can differ from all-electron ones. The warm-ups start from neutral atoms' density, which in a charged cell draws a harmless warning from VASP's mixer (BRMIX).", "definitions": "A positive shift is to a higher binding energy. It's that between two peaks of one sample, with one Fermi level, in the limit of few defects. A defect that moves the Fermi level also moves all the peaks together, which isn't counted. A charged defect's own potential is counted, with no screening by free carriers or by a nearby defect of the other sign. The initial-state part is from the Kohn–Sham core level in the ground state, and the screening part is the rest, which is negative where the electrons screen the hole better than at the reference. The final state is the one that an SCF with a closed shell reached, and there are no satellites, widths or intensities. Few atoms lie beside a dilute defect, so a shift doesn't show that its peak could be seen. A small v is a vacancy.", "lab_check": "This method missed its lab check, whose mark was a mean miss of 25%. On 36 shifts of a host's atom with one or two known bonds changed, r²SCAN's mean miss was 0.63 eV, or 56% of the measured shifts' mean size (59% in HSE06 and 52% in PBEsol). Of the 34 that were measured at 0.3 eV or more, it gave 33 the right sign and 1 almost no shift, but it gave the smaller shift of Si–H in silicon the wrong sign. All are lines of O, C, Si, Ge or As, so no metal's line was checked, and none was measured at a lone defect in a bulk crystal. They are of the same bond at a surface, at an interface or in a film, where its strain, screening and charge differ. Our shift was too large in 13 of the 14 where our defect was charged (mostly O–H), and too small in 15 of the 22 where it was neutral. On 6 shifts between two forms of a guest, mostly in heavily doped or implanted samples, r²SCAN's mean miss was 2.55 eV (89%), with every sign right. Most of that miss is from two shifts in SiO₂ between forms of opposite charge, which it made about 2.5 times too large.", "known_error": "In our tests in r²SCAN, a cell about twice as large moved 35 shifts at 16 charged defects by a mean 0.02 eV (1.5% of their mean size) and at most 0.08, and 12 shifts at 6 neutral ones by a mean 0.04 eV (6%) and at most 0.15, at a deep defect in silicon. A cutoff of 600 eV with harder PAW files for the light elements moved 20 shifts by a mean 0.01 eV (0.7%). Like atoms' core levels in the perfect cells differ by up to 0.04 eV, and mostly by under 0.01, so a shift of under 0.1 eV means little. Searching 61 defects again, with three times the random moves, found a lower state at 7 of their 183 stable charges (4%).", "notes": ["In our tests on a few gas molecules, the frozen core of this PAW file for Si made Si 2p shifts about 10% larger than all-electron ΔSCF's in PySCF with bonds to F or Cl, and about 20% with bonds to O."], "lines": [{"line": "F 1s", "atom": "F1", "which": "the defect's own F", "neighbours_in_r²SCAN": "1 Si at 1.64 Å", "Bader_charge_in_r²SCAN_e": -0.88, "against": "the line of F_O(+1) in the same crystal", "shift_eV": {"r²SCAN": -3.73, "HSE06": -3.76, "PBEsol": -3.57}, "agreement_between_methods": "The three methods agree on the sign. They span 0.19 eV, or 5% of their mean size.", "parts_in_r²SCAN_eV": {"initial_state": -3.63, "screening": -0.1}, "alignment_and_images_included_in_r²SCAN_eV": -0.54, "reference_sites_in_r²SCAN": [{"neighbours": "2 Si at 1.79 Å", "Bader_charge_e": -0.92}]}, {"line": "O 1s", "atom": "O2", "which": "part of the defect itself, on no site of O's own or sharing one", "neighbours_in_r²SCAN": "2 Si at 1.65 to 1.66 Å", "Bader_charge_in_r²SCAN_e": -1.63, "against": "the line of O in the perfect crystal", "shift_eV": {"r²SCAN": 0.51, "HSE06": 0.54, "PBEsol": 0.51}, "agreement_between_methods": "The three methods agree on the sign. They span 0.03 eV, or 6% of their mean size.", "parts_in_r²SCAN_eV": {"initial_state": 0.61, "screening": -0.1}, "alignment_and_images_included_in_r²SCAN_eV": 0.0, "reference_sites_in_r²SCAN": [{"neighbours": "2 Si at 1.63 Å", "Bader_charge_e": -1.64}]}, {"line": "Si 2p", "atom": "Si3", "which": "the Si whose bonds the defect changes most, or one of several such, which is on or near a site of its own, 1.1 Å from the nearest part of the defect", "neighbours_in_r²SCAN": "1 F at 1.64 Å, 2 N at 1.77 Å and 1 Si at 2.46 Å", "Bader_charge_in_r²SCAN_e": 2.21, "against": "the line of Si in the perfect crystal", "shift_eV": {"r²SCAN": -0.17, "HSE06": -0.1, "PBEsol": -0.13}, "agreement_between_methods": "The three methods don't settle the sign, as at least one is within 0.1 eV of zero. They span 0.07 eV, or 52% of their mean size.", "parts_in_r²SCAN_eV": {"initial_state": 0.25, "screening": -0.42}, "alignment_and_images_included_in_r²SCAN_eV": 0.0, "reference_sites_in_r²SCAN": [{"neighbours": "1 O at 1.63 Å and 3 N at 1.72 to 1.73 Å", "Bader_charge_e": 3.13}]}], "structure_in_r²SCAN": {"shape": "One F lies between the sites, with 1 Si at 1.64 Å. One O lies on a 3-fold site of N, with 2 Si at 1.65 to 1.66 Å. A 2-fold site of O is empty, 1.81 Å from the F and 2.86 Å from the O. Those two atoms are 4.24 Å apart. Of the host's other atoms, these have drawn together: Si–Si from 3.14 to 2.46 Å.", "largest_force_eV_per_Å": 0.03, "triplet_above_the_closed_shell_at_this_structure_and_k_point_eV": 4.51, "nearest_and_most_shifted_atoms": {"columns": "atom, x, y and z (Å from the defect's middle), Bader charge (e), and initial-state shift (eV; F 1s, N 1s, O 1s and Si 2p) from its own site in the perfect crystal, or for one of the defect's own atoms from its reference", "rows": ["F1 0.539 1.722 -0.754 -0.88 -3.63", "O2 -1.262 -1.847 0.671 -1.63 +0.61", "Si3 -0.247 0.333 -0.376 +2.21 +0.25", "Si4 2.131 -0.252 -0.162 +2.44 -0.01", "Si5 -0.867 -1.896 2.272 +3.16 +0.29", "Si6 -2.162 -2.978 -0.140 +3.15 +0.31", "O7 0.700 3.447 -2.471 -1.63 -0.29", "N8 -1.557 1.055 0.573 -2.29 +0.04", "N9 3.058 1.025 0.597 -2.29 +0.12", "O10 -3.719 -2.608 0.097 -1.63 +0.15", "N11 -1.040 -0.254 -1.841 -2.29 +0.13", "O12 0.706 -2.212 2.457 -1.64 +0.15", "N13 -1.805 -4.493 0.595 -2.31 +0.05", "N14 -1.821 2.442 -1.861 -2.30 -0.04", "N15 2.638 -1.732 0.587 -2.31 +0.05", "N16 -1.788 -3.123 3.024 -2.31 +0.00", "N17 -1.755 -3.058 -1.799 -2.30 +0.17"]}, "references": {"F_O(+1)": "One F lies on a 2-fold site of O, with 2 Si at 1.79 Å."}, "primitive_cell_Å": ["0.0000 0.0000 4.8559", "4.4423 2.7505 0.0000", "-4.4423 2.7505 0.0000"], "supercell_matrix": [[-2, 2, 1], [-2, -2, -1], [0, -2, 1]], "nearest_image_Å": 13.5}, "run_times": ["r²SCAN relaxation in VASP, with core levels and a triplet's single point, 2 runs (160 atoms): 799 to 1,157 s each on 16 vCPUs (AMD EPYC).", "r²SCAN relaxation of the perfect cell in VASP, with core levels (160 atoms): 292 s on 16 vCPUs (AMD EPYC).", "r²SCAN single point in VASP, and its Bader charges in critic2, 3 runs (160 atoms): 209 to 421 s each on 16 vCPUs (AMD EPYC).", "r²SCAN single points without a core hole and with each, in VASP, from a semilocal warm-up, 5 runs (160 atoms): 330 to 934 s each on 16 vCPUs (AMD EPYC, Intel Xeon).", "HSE06 single point without a core hole, in VASP, from a semilocal warm-up, 3 runs (160 atoms): 649 to 838 s each on 16 vCPUs (AMD EPYC).", "HSE06 single point with a core hole, in VASP, from a semilocal warm-up, 7 runs (160 atoms): 564 to 1,620 s each on 16 vCPUs (AMD EPYC, Intel Xeon).", "PBEsol single points without a core hole and with each, in VASP, from a semilocal warm-up, 5 runs (160 atoms): 149 to 299 s each on 16 vCPUs (AMD EPYC).", "PBEsol single point without a core hole, in VASP, from a semilocal warm-up (160 atoms): 70 s on 16 vCPUs (AMD EPYC)."]}